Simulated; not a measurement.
{"step": "CH3CH2I* → CH2CH2I* + H*", "face": "Cu(111)", "about": "Part of a network of reactions for the thermal atomic layer deposition of Cu on itself. The slab was cut from the crystal at rev-vdW-DF2's lattice (a = 3.608 Å), and is 6.2 Å thick, with its lowest 50% of atoms held. In rev-vdW-DF2's tests of this slab with Cl, CO and an adatom, a finer k-mesh than the energies' moved an energy of adsorption by up to 0.02 eV (1.4%), a wider cell (where the site was the same) by 0.03 eV (2.2%), and more held layers by 0.04 eV (3.0%), where the percentages are of those energies' mean size.", "method": "Plane-wave PAW DFT in our DFT code. rev-vdW-DF2 made the structures and vibrations, from starts that learned potentials proposed, and r²SCAN+rVV10, optB88-vdW and RPBE are single points on those structures. optB88-vdW is close kin to rev-vdW-DF2, so their agreement shows little, and RPBE has no dispersion, so it binds large fragments too weakly. A star marks what is adsorbed. Each fragment is alone in its cell on a clean face, where a film that grows is crowded and rough. Energies are electronic, with no zero-point energy unless they say so. The slab is Cu64, with its lowest 32 atoms held, in a cell of 0.90 nm² by 25 Å, with a dipole correction. Its k-mesh is 2×2 shifted for structures and 4×4 shifted for energies, which are extrapolated from a Gaussian smearing of 0.2 eV. Each energy had a search for lower electronic states. rev-vdW-DF2's also tested for a magnet, and the other methods have spin only where it found one. Wavenumbers are with the slab held still, so by the reduced mass the stretch of a bond to one of its atoms is too low, by up to about half where that atom is much the lighter. Reactants and products are each at their lowest found, and apart, from runs that aren't among those timed here. Free molecules and solids were relaxed in rev-vdW-DF2 too, in cells and meshes of their own, and each method has one cutoff for them and the slab. Atoms count as bonded within 1.22 times the sum of their covalent radii plus 0.1 Å, and hollows of different stacking aren't told apart.", "search": "The learned potential PET-MAD began 18 scans and 40 guesses with the bonds half made, and refined the lowest, which it also tried at 24 other places. Another learned potential climbed from 32 copies of the lowest tops. DFT tried 1 of the lowest paths, and a lower one may exist. Moves between sites and conformers are taken to be faster than the step. One calculator jumped between all these structures, which is the likely cause of any warning on its trajectory's energy.", "known_errors": ["Against 15 barriers of small molecules on Ru, Rh, Ir and NiAl, derived from measurements (three are those of functionals that match molecular beams, one of them RPBE), the mean absolute error was 0.41 eV (46% of the mean size) in rev-vdW-DF2, 0.50 (55%) in r²SCAN+rVV10, 0.35 (39%) in optB88-vdW and 0.16 (18%) in RPBE. On average rev-vdW-DF2 put the 7 from the gas 0.56 eV (77%) too low, the 5 splittings on the surface 0.29 eV (31%) too low and the 3 recombinations 0.28 eV (22%) too high. In rev-vdW-DF2, 29 differences between them of over 0.2 eV (0.87 on average) were 58% off, and 86% had the right sign. So rev-vdW-DF2 missed our pass mark (0.2 eV and 25%, with differences under 50% off and 85% right in sign). RPBE met it. Trends between faces are barely tested. No measured case had a halogen, a precursor or a large ligand, or was on Mo or a silicide.", "A random 162 steps were searched again on PET-MAD alone, about three times as hard and from another seed. In rev-vdW-DF2 its top was over 0.1 eV lower (about 14% of a typical barrier) in 24, and that much higher in 11. Only 10 of the lower ones were converged saddles that lead to the products, and those were at most 0.5 eV lower.", "As a test of the program alone, VASP made r²SCAN+rVV10 single points on the same structures for 1099 steps of smaller fragments without spin. Its barriers differed from our DFT code's by a mean 0.004 eV (0.6% of their mean size), and by at most 0.03."], "outcome": "The top is a saddle that was converged on DFT's forces, with a negative curvature along its mode. DFT relaxations from its two sides gave the structures before and after it. Those could stop at 0.05 eV/Å, so either may be a shelf and no true minimum.", "top_above_the_reactants_eV": {"rev-vdW-DF2": 1.76, "r²SCAN+rVV10": 1.81, "optB88-vdW": 1.8, "RPBE": 1.67, "range": "0.14 eV, 8% of their mean size (0.05 eV without RPBE)"}, "top_above_the_free_molecule_eV": {"rev-vdW-DF2": 1.08, "r²SCAN+rVV10": 0.93, "optB88-vdW": 1.08, "RPBE": 1.82, "range": "0.89 eV, 73% of their mean size (0.15 eV without RPBE)", "signs": "agree"}, "rates": {"about": "By transition-state theory, at kT/h over the highest in free energy of the top and the two sides, with no tunnelling, diffusion or count of equivalent paths. Where two fragments meet, a constant is per site, and is to be multiplied by both coverages. The adsorbate's atoms vibrate harmonically on a rigid slab, with imaginary modes and those under 50 cm⁻¹ raised to that, which understates the entropy of what is loosely bound.", "°C": [200, 300, 400], "forward": {"rev-vdW-DF2_zero_point_change_to_the_top_eV": -0.18, "rev-vdW-DF2_prefactor_over_the_top_at_300_°C_per_s": "1.8e+12", "log10_rate_constant_per_s": {"rev-vdW-DF2": [-4.7, -1.7, 0.4], "r²SCAN+rVV10": [-5.2, -2.1, 0.1], "optB88-vdW": [-5.1, -2.0, 0.1], "RPBE": [-3.8, -0.9, 1.1], "range": [1.4, 1.2, 1.0], "range_without_RPBE": [0.5, 0.4, 0.3]}}, "from_the_gas": {"about": "Of an ideal gas that is trapped at every collision, and then either leaves or takes this step, on 15 sites a nm².", "collisions_per_site_and_s_at_10_Pa": [6500.0, 5900.0, 5400.0], "log10_chance_per_collision": {"rev-vdW-DF2": [-14.1, -12.2, -10.8], "r²SCAN+rVV10": [-12.4, -10.8, -9.6], "optB88-vdW": [-14.0, -12.1, -10.7], "RPBE": [-21.9, -18.6, -16.3], "range": [9.5, 7.8, 6.7], "range_without_RPBE": [1.7, 1.4, 1.2]}}}, "in_rev-vdW-DF2": {"apart": {"CH3CH2I*": "I to 2 Cu", "H*": "H to 3 Cu"}, "along_the_path": {"before": {"eV_against_the_top_on_the_structures_mesh": -1.73, "parting_C1–H4_Å": 1.1, "bonded": "I to 1 Cu"}, "top": {"eV_against_the_top_on_the_structures_mesh": 0.0, "parting_C1–H4_Å": 1.78, "bonded": "C to 1 Cu; H to 3 Cu"}, "after": {"eV_against_the_top_on_the_structures_mesh": -0.52, "parting_C1–H4_Å": 2.96, "bonded": "C to 2 Cu; H to 3 Cu"}}, "at_the_top": {"bonds_to_the_slab_Å": {"C1–Cu(s)": [2.23], "H4–Cu(s)": [1.64, 1.85, 1.85]}, "own_bonds_Å": {"C1–H2": 1.1, "C1–H3": 1.09, "C1–C5": 1.48, "C5–H6": 1.1, "C5–H7": 1.1, "C5–I8": 2.22}, "bader_charge_e": -0.2, "bader_charges_e": {"C1": -0.13, "H2": 0.05, "H3": 0.04, "H4": -0.12, "C5": -0.1, "H6": 0.04, "H7": 0.05, "I8": -0.03}, "work_function_eV": {"clean": 5.02, "with_it": 5.17}, "d_band_centre_of_the_bonded_atoms_when_clean_eV": -2.44, "largest_move_of_a_slab_atom_Å": 0.18, "wavenumbers_cm-1": "771i 13 17 60 71 132 164 343 463 604 663 763 963 1022 1054 1119 1206 1306 1409 1424 2977 2990 3042 3065", "structure_Å": "C1 0.00 0.00 2.39; H2 0.54 0.95 2.43; H3 -0.99 0.12 2.84; H4 -0.98 -0.62 1.04; C5 0.75 -1.17 2.90; H6 1.77 -1.27 2.49; H7 0.22 -2.12 2.83; I8 1.10 -0.90 5.08; Cu(s) 0.22 0.09 0.18; Cu(s) -1.09 -2.14 0.00; Cu(s) -2.36 0.07 0.01"}}, "notes": ["CH2CH2I* has no energy, as it relaxed to C2H4* + I*.", "In RPBE the reactant lies above the free molecule at this structure, so that method's rates here mean little.", "No barrier was sought between the gas and its adsorbed state."], "run_times": ["a search for a fragment's poses with the learned potential PET-MAD (72 atoms): 338 s on 16 vCPUs (Intel Xeon).", "a search for a step's saddles with the learned potential PET-MAD (72 atoms): 724 s on 16 vCPUs (AMD EPYC).", "rev-vdW-DF2 search for a saddle and its ends in our DFT code, with the learned potential PET-MAD choosing the steps (72 atoms): 1,992 s on 16 vCPUs (Intel Xeon).", "rev-vdW-DF2 relaxation of a slab in our DFT code (64 atoms): 33 s on 16 vCPUs (AMD EPYC).", "rev-vdW-DF2 single point on a slab in our DFT code, with a search for lower electronic states, 3 runs (64 to 72 atoms): 22 to 1,268 s each on 16 vCPUs (AMD EPYC, Intel Xeon).", "r²SCAN+rVV10 single point on a slab in our DFT code, with a search for lower electronic states, 2 runs (64 to 72 atoms): 210 to 587 s each on 16 vCPUs (AMD EPYC, Intel Xeon).", "optB88-vdW single point on a slab in our DFT code, with a search for lower electronic states, 2 runs (64 to 72 atoms): 73 to 185 s each on 16 vCPUs (Intel Xeon).", "RPBE single point on a slab in our DFT code, with a search for lower electronic states, 2 runs (64 to 72 atoms): 50 to 73 s each on 16 vCPUs (AMD EPYC).", "searches for saddles and their ends with a learned potential, and not DFT (72 atoms): 31 s on one shared H100.", "rev-vdW-DF2 force constants of an adsorbate by finite differences in our DFT code, 2 runs (72 atoms): 359 to 412 s each on 16 vCPUs (AMD EPYC, Intel Xeon)."]}